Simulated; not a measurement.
{"step": "Rh(EtCp)(cod)* → Rh(cod)* + (EtCp)*", "covered_by": "O*, 14 in the cell, or 7.9 a nm²", "abbreviations": {"EtCp": "ethylcyclopentadienyl, C7H9", "cod": "1,5-cyclooctadiene, C8H12"}, "face": "Rh(211)", "about": "Part of a network of reactions for the thermal atomic layer deposition of Rh on itself. The slab was cut from the crystal at rev-vdW-DF2's lattice (a = 3.811 Å), and is 8.4 Å thick, with its lowest 50% of atoms held. It has (111) terraces three atoms wide, between (100) steps. In rev-vdW-DF2's tests of this slab with Cl, CO and an adatom, a finer k-mesh than the energies' moved an energy of adsorption by up to 0.02 eV (1.3%), a wider cell (where the site was the same) by 0.006 eV (0.4%), and more held layers by 0.03 eV (1.7%), where the percentages are of those energies' mean size. The clean slab has no moment in rev-vdW-DF2, but r²SCAN+rVV10 has a magnetic state that is 2 meV an atom lower, which isn't used.", "method": "Plane-wave PAW DFT in our DFT code. rev-vdW-DF2 made the structures and vibrations, from starts that learned potentials proposed, and r²SCAN+rVV10, optB88-vdW and RPBE are single points on those structures. optB88-vdW is close kin to rev-vdW-DF2, so their agreement shows little. RPBE has no dispersion, so it binds large fragments too weakly, to the slab and to each other. A star marks what is adsorbed. Energies are electronic, with no zero-point energy unless they say so. PET-MAD ran with D3 dispersion. The slab is Rh120, with its lowest 60 atoms held, in a cell of 1.78 nm² by 27.5 Å, with a dipole correction. Its k-mesh is 2×2 shifted for structures and 2×2 shifted for energies, which are extrapolated from a Gaussian smearing of 0.2 eV. Each energy had a search for lower electronic states. rev-vdW-DF2's also tested for a magnet, and the other methods have spin only where it found one. In a bond or a structure the slab's atoms are marked (s) and the layer's (l), and z is from the slab's highest atom under the layer alone. Atoms count as bonded within 1.22 times the sum of their covalent radii plus 0.1 Å, and hollows of different stacking aren't told apart. Wavenumbers are with the slab held still, so by the reduced mass the stretch of a bond to one of its atoms is too low, by up to about half where that atom is much the lighter. The layer is held still too, so the stretch of a heavy atom's bond to one of its light atoms can be several times too low. The layer's copies are spectators, and whatever the equation names is added to them. Every structure has that same count, which stay whole on the slab but are arranged anew, and its energy is taken against the layer alone, as its own search arranged it, which needn't be the lowest way. What is added can squeeze the spectators into the rest of a small cell, which can cost more than on a wide face at this coverage. Only a metal atom that is added, bare or in a complex, may bond to spectators, and not if one of its ligands is their like. Any other bond to one counts as another species, and so as another step. Whether such a layer would form, or last at a process's temperature, isn't tested here. Each reactant and product is at its lowest found, in a cell of its own with the whole layer. But Rh(EtCp)(cod)* was sought by landing the free molecule, so a lower form may lie behind a barrier. A path may pass through such a form, and the values still count from the given one.", "the_layer_alone_in_rev-vdW-DF2": {"copies_by_their_bonds": {"O to 3 Rh": 13, "O to 2 Rh": 1}}, "search": "The learned potential PET-MAD began 32 scans, tried tops in 80 further arrangements of the spectators, and refined the lowest. A further search put DFT's top on the clean face among the spectators. DFT tried only the lowest few paths, and a lower one may exist. Moves between sites, of the spectators too, are taken to be faster than the step.", "known_errors": ["Against 15 barriers of small molecules on Ru, Rh, Ir and NiAl, derived from measurements (three are those of functionals that match molecular beams, one of them RPBE), the mean absolute error was 0.41 eV (46% of the mean size) in rev-vdW-DF2, 0.50 (55%) in r²SCAN+rVV10, 0.35 (39%) in optB88-vdW and 0.16 (18%) in RPBE. On average rev-vdW-DF2 put the 7 from the gas 0.56 eV (77%) too low, the 5 splittings on the surface 0.29 eV (31%) too low and the 3 recombinations 0.28 eV (22%) too high. In rev-vdW-DF2, 29 differences between them of over 0.2 eV (0.87 on average) were 58% off, and 86% had the right sign. So rev-vdW-DF2 missed our pass mark (0.2 eV and 25%, with differences under 50% off and 85% right in sign). RPBE met it. Trends between faces are barely tested. No measured case had a halogen, a precursor or a large ligand, or was on Mo or a silicide.", "In all 26 whole reactions that were checked against tabulated enthalpies (of metal halides, carbonyls and RuO₄), all four methods put the way from the gaseous precursor to the film too far uphill, by a mean 1.6 to 1.9 eV a molecule (47% to 57% of the mean size). Their spread doesn't show this error, and how it's shared among the steps is unknown.", "That check is of clean faces. Among spectators only two values were checked, water's binding among O on Ru and CO's barrier to burning among O on Rh (with 0.44 of a layer, against the measured 0.5), and the mean absolute error was 0.18 eV (20% of the mean size) in rev-vdW-DF2, 0.33 (37%) in r²SCAN+rVV10, 0.18 (21%) in optB88-vdW and 0.27 (30%) in RPBE. These are too few for a pass.", "A lower arrangement may exist. A fragment that is no step's reactant has seldom had such a start.", "Of 161 random states and tops on covered faces, a search twice as long from another seed found one lower by over 0.1 eV for 29 (18%), by 1.12 eV at most, and only a higher one for 25. It found one for 1 of the 2 that had none.", "In 14 random cases with no spin in the narrower cells, VASP's r²SCAN+rVV10 gave the saddles' heights over their two ends within 0.008 eV of this program's on average (1.0% of their mean size), and 0.04 eV at worst."], "outcome": "The top is a saddle that was converged on DFT's forces, with a negative curvature along its mode. DFT relaxations from its two sides gave the structures before and after it. Those could stop at 0.05 eV/Å, so either may be a shelf and no true minimum.", "top_above_the_reactants_eV": {"covered": {"rev-vdW-DF2": 1.06, "r²SCAN+rVV10": 0.96, "optB88-vdW": 0.99, "RPBE": 1.5, "range": "0.54 eV, 48% of their mean size (0.10 eV without RPBE)"}, "clean": {"rev-vdW-DF2": 0.45, "r²SCAN+rVV10": 0.51, "optB88-vdW": 0.47, "RPBE": 0.39}}, "top_above_the_free_molecule_eV": {"covered": {"rev-vdW-DF2": -0.49, "r²SCAN+rVV10": -0.92, "optB88-vdW": -0.85, "RPBE": 1.7, "range": "2.62 eV, 265% of their mean size (0.43 eV without RPBE)", "signs": "differ, but only by RPBE's"}, "clean": {"rev-vdW-DF2": -2.79, "r²SCAN+rVV10": -3.38, "optB88-vdW": -2.7, "RPBE": 0.7}}, "rise_of_the_top_from_the_clean_face_eV": {"rev-vdW-DF2": 2.31, "r²SCAN+rVV10": 2.46, "optB88-vdW": 1.85, "RPBE": 1.01, "range": "1.45 eV, 76% of their mean size (0.61 eV without RPBE)", "signs": "agree"}, "rates": {"about": "By transition-state theory, at kT/h over the highest in free energy of the top and the two sides, with no tunnelling, diffusion or count of equivalent paths. Where two fragments meet, a constant is per site, and is to be multiplied by both coverages. The adsorbate's atoms vibrate harmonically on a rigid slab, with imaginary modes and those under 50 cm⁻¹ raised to that, which understates the entropy of what is loosely bound. They leave out the layer's own vibrations and the entropy of its arrangements. The products apart have no energy here, so no rise to them is counted.", "°C": [200, 300, 400], "forward": {"rev-vdW-DF2_zero_point_change_to_the_top_eV": -0.07, "rev-vdW-DF2_prefactor_over_the_top_at_300_°C_per_s": "5.9e+12", "log10_rate_constant_per_s": {"rev-vdW-DF2": [2.1, 4.0, 5.3], "r²SCAN+rVV10": [3.2, 4.9, 6.1], "optB88-vdW": [2.9, 4.7, 5.9], "RPBE": [-2.6, 0.1, 2.0], "range": [5.8, 4.8, 4.1], "range_without_RPBE": [1.1, 0.9, 0.8]}}, "from_the_gas": {"about": "Of an ideal gas that is trapped at every collision, and then either leaves or takes this step, on 15 sites a nm². It assumes a free way to where the path begins, which may be a ready hole in the layer, so the real chance may be orders of magnitude lower.", "collisions_per_site_and_s_at_10_Pa": [4600.0, 4200.0, 3900.0], "log10_chance_per_collision_if_the_way_in_is_free": {"rev-vdW-DF2": [-0.5, -1.2, -1.7], "r²SCAN+rVV10": [0.0, 0.0, 0.0], "optB88-vdW": [0.0, 0.0, 0.0], "RPBE": [-23.7, -20.5, -18.1], "range": [23.7, 20.5, 18.1], "range_without_RPBE": [0.5, 1.2, 1.7]}}}, "in_rev-vdW-DF2": {"apart": {"Rh(EtCp)(cod)*": "C to 1 Rh"}, "along_the_path": {"before": {"eV_against_the_top_on_the_structures_mesh": -1.06, "parting_Rh1–C14_Å": 2.29, "bonded": "C to 1 Rh"}, "top": {"eV_against_the_top_on_the_structures_mesh": 0.0, "parting_Rh1–C14_Å": 2.25, "bonded": "C to 1 Rh (×2)"}, "after": {"eV_against_the_top_on_the_structures_mesh": -1.33, "parting_Rh1–C14_Å": 4.05, "bonded": "Rh to 3 Rh; C to 1 Rh (×2); Rh to a spectator's O"}}, "at_the_top": {"bonds_to_the_slab_Å": {"C14–Rh(s)": [2.2], "C16–Rh(s)": [2.29]}, "own_bonds_Å": {"C2–C6": 1.53, "C6–C9": 1.5, "C9–C10": 1.43, "C10–C12": 1.38, "Rh1–C14": 2.25, "C12–C14": 1.45, "C9–C16": 1.43, "C14–C16": 1.48, "Rh1–C18": 2.12, "Rh1–C20": 2.11, "C18–C20": 1.42, "C20–C22": 1.52, "C22–C25": 1.54, "Rh1–C28": 2.08, "C25–C28": 1.51, "Rh1–C30": 2.1, "C28–C30": 1.43, "C30–C32": 1.52, "C18–C35": 1.51, "C32–C35": 1.54}, "bader_charge_e": 0.65, "bader_charges_e": {"Rh1": 0.51, "C2": 0.03, "C6": 0.06, "C9": -0.04, "C10": -0.02, "C12": -0.01, "C14": -0.23, "C16": -0.16, "C18": -0.08, "C20": -0.08, "C22": 0.05, "C25": 0.05, "C28": -0.05, "C30": -0.06, "C32": 0.04, "C35": 0.05}, "work_function_eV": {"the_layer_alone": 5.82, "with_it": 4.27}, "wavenumbers_cm-1": "56i 38 45 56 63 68 75 77 90 105 133 165 168 183 200 230 237 272 318 331 350 379 388 414 446 479 496 532 546 582 609 671 676 736 744 762 768 783 798 808 813 821 861 872 878 883 898 942 950 957 961 978 983 986 994 1038 1046 1055 1064 1069 1141 1153 1167 1180 1180 1197 1215 1220 1228 1242 1280 1284 1311 1317 1318 1330 1350 1355 1358 1401 1403 1409 1415 1434 1435 1442 1452 1454 1463 1467 2748 2899 2906 2907 2923 2937 2951 2954 2962 2964 2987 2992 3002 3003 3007 3014 3021 3021 3039 3119 3144", "to_the_nearest_spectators_Å": ["H34–O(l) 2.32", "H19–O(l) 2.38", "H5–O(l) 2.48"], "structure_Å": "Rh1 0.00 0.00 2.81; C2 -1.01 4.27 3.05; H3 -0.27 3.69 3.62; H4 -1.02 5.30 3.45; H5 -0.67 4.32 2.01; C6 -2.40 3.65 3.16; H7 -2.76 3.67 4.20; H8 -3.12 4.26 2.58; C9 -2.47 2.22 2.69; C10 -3.24 1.20 3.35; H11 -3.96 1.39 4.14; C12 -2.91 -0.03 2.83; H13 -3.35 -0.99 3.11; C14 -1.97 0.14 1.74; H15 -1.29 -0.65 1.32; C16 -1.71 1.60 1.66; H17 -0.82 2.03 1.17; C18 1.96 0.44 3.50; H19 2.26 1.37 2.98; C20 1.04 0.54 4.57; H21 0.67 1.54 4.81; C22 0.92 -0.49 5.68; H23 1.89 -0.99 5.82; H24 0.70 0.02 6.63; C25 -0.19 -1.52 5.37; H26 0.00 -2.48 5.89; H27 -1.15 -1.14 5.76; C28 -0.36 -1.75 3.89; H29 -1.34 -2.15 3.61; C30 0.71 -1.97 2.97; H31 0.45 -2.47 2.02; C32 2.16 -2.09 3.38; H33 2.22 -2.48 4.41; H34 2.66 -2.82 2.74; C35 2.88 -0.73 3.27; H36 3.76 -0.68 3.94; H37 3.29 -0.64 2.24; Rh(s) -3.03 -0.45 -0.09; Rh(s) -3.19 2.30 0.06; O(l) 3.41 -3.74 0.74; O(l) 3.69 1.91 1.16; O(l) 1.47 4.18 0.77"}}, "notes": ["Rh(EtCp)(cod)* is bound differently on the clean face (Rh to 5 Rh; C to 1 Rh (×5)), so the two faces' values are of unlike states.", "The two faces' tops are bound in unlike ways, so their difference includes a change of path.", "In RPBE the reactant lies above the free molecule at this structure, so barriers and rates from that state mean little there."], "doubts": ["The barrier to getting through the layer from the gas has no estimate here, and may be what limits this step.", "Some of these results are doubtful; see the notes after them."], "notes_on_the_results": {"doubts": ["Rh(EtCp)(cod)* on the clean face has a ring that lies on the slab, and holds its Rh by only one carbon, so it's well on the way to splitting.", "In rev-vdW-DF2 1 of 5 starts of Rh(EtCp)(cod)* on the clean face didn't stay as they were. The lowest of those became Rh(cod)* + (EtCp)*, 1.08 eV below the given state, which may be short-lived."]}, "run_times": ["a search for a fragment's layers with the learned potential PET-MAD (160 atoms): 5,590 s on 16 vCPUs (Intel Xeon).", "anneals by molecular dynamics, and relaxations with a learned potential, and not DFT (134 atoms): 45 s on one shared H100.", "relaxations with a learned potential, and not DFT (134 atoms): 1 s on one shared H100.", "rev-vdW-DF2 relaxation of a slab in our DFT code, 4 runs (134 atoms): 206 to 1,100 s each on 16 vCPUs (AMD EPYC, Intel Xeon).", "rev-vdW-DF2 single point on a slab in our DFT code, with a search for lower electronic states, 4 runs (134 to 171 atoms): 84 to 909 s each on 16 vCPUs (AMD EPYC).", "a search for a fragment's poses with the learned potential PET-MAD (157 atoms): 3,440 s on 16 vCPUs (AMD EPYC).", "a search for a step's saddles with the learned potential PET-MAD, 3 runs (157 to 171 atoms): 2,166 to 7,293 s each on 16 vCPUs (AMD EPYC, Intel Xeon).", "a search for a fragment's poses among spectators with the learned potential PET-MAD (171 atoms): 2,919 s on 16 vCPUs (AMD EPYC).", "rev-vdW-DF2 search for a saddle and its ends in our DFT code, with the learned potential PET-MAD choosing the steps, 3 runs (171 atoms): 823 to 4,720 s each on 16 vCPUs (AMD EPYC).", "r²SCAN+rVV10 single point on a slab in our DFT code, with a search for lower electronic states, 2 runs (134 to 171 atoms): 749 to 945 s each on 16 vCPUs (Intel Xeon).", "optB88-vdW single point on a slab in our DFT code, with a search for lower electronic states, 2 runs (134 to 171 atoms): 98 to 125 s each on 16 vCPUs (AMD EPYC).", "RPBE single point on a slab in our DFT code, with a search for lower electronic states, 2 runs (134 to 171 atoms): 69 to 97 s each on 16 vCPUs (AMD EPYC).", "rev-vdW-DF2 force constants of an adsorbate by finite differences in our DFT code, 7 runs (171 atoms): 2,208 to 7,501 s each on 16 vCPUs (AMD EPYC, Intel Xeon)."]}